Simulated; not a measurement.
{"formula": "CsAsSe2", "space_group": "Pbca", "property": "point defect", "of": {"defect": "interstitial Se"}, "method": {"name": "r²SCAN+rVV10 supercell at one k-point, searched from several starting structures in PBEsol, corrected for its size, and set against HSE06's band edges", "program": "VASP 6.6.1, with our DFT code for the band edges and the permittivity, and pydefect 0.10.1 for the correction"}, "notes": ["Charges from 0 to −2 were calculated, in a supercell of 64 atoms whose images lie 11.8 Å apart. There, at one mean-value k-point, away from Γ, VASP relaxed nine defect structures with PBEsol, and then, with r²SCAN+rVV10, the best at each charge that the defect held. A relaxation stops, often at its first step in the second functional, once it is predicted to gain under 4 meV more in the first or 8 meV in the second, and that gain is counted. One that runs out of steps may have up to 50 meV left. The size correction (after Kumagai and Oba) uses a static permittivity of 6.9 to 9.1 by axis.", "Only its likeliest places were calculated, so a lower one may have been missed. Only the nearest neighbours are listed, so longer bonds may be left out.", "The remaining notes are on the crystal's structure and ground state.", "A real form can lie above another if it is made at high pressure or temperature. DFT can also misrank two forms, as r²SCAN puts rutile above anatase, and hcp Co above bcc.", "The gap in r²SCAN+rVV10 is typically 20 to 30% too narrow, by our tests."], "caution": "Some of these results are doubtful; see the notes after them.", "values": {"host_band_gap_eV": 2.0, "stable_charges": [0, -2], "further_charges_may_be_stable": true, "transition_levels": [{"charges": "0/-2", "above_valence_band_eV": 1.37, "below_conduction_band_eV": 0.63}], "formation_energy_with_fermi_level_at_valence_band_top_eV": {"0": 0.79, "-2": 3.54}, "formation_energy_with_fermi_level_in_mid_gap_eV": 0.79, "growth_for_these_energies": {"favours_the_defect": "most", "chemical_potentials_from_elements_at_0_K_eV": {"Se": -0.07}, "in_equilibrium_with": ["solid CsAsSe₃ from Alexandria"]}, "opposite_growth": {"chemical_potentials_from_elements_at_0_K_eV": {"Se": -0.3}, "in_equilibrium_with": ["solid Cs₅As₅Se₉ from the Materials Project"], "adds_to_formation_energy_eV": 0.23}}, "structure": {"cell": {"a": 6.806, "b": 9.651, "c": 16.533}, "sites": [["Cs", "8c", 0.1352, 0.1953, 0.0767], ["As", "8c", 0.2379, 0.0294, 0.2847], ["Se", "8c", 0.0155, 0.6323, 0.7153], ["Se", "8c", 0.1353, 0.029, 0.4184]], "relaxed_in": "r²SCAN+rVV10", "starting_structure": "a measured one from the Crystallography Open Database"}, "ground_state": {"method": "r²SCAN+rVV10", "program": "our DFT code", "energy_above_hull_meV_per_atom": 7, "magnetic_order": "none"}, "notes_on_the_results": {"notes": ["Aligned by the mean electrostatic potential, HSE06's valence-band top lies 0.20 eV below r²SCAN+rVV10's, and its conduction-band bottom 0.25 eV above r²SCAN+rVV10's, whose gap is 1.54 eV with the supercell's settings. Unless it is said below, a deep level stays put while those edges move, so its depth changes by that edge's shift.", "The level (0/−2) takes more than one electron at once, but there the charge −1 lies 0.03 eV higher with its hole self-trapped (and its self-interaction taken out), so near that a negative U isn't shown.", "At a charge of −2, it has 2 As at 2.40 to 2.58 Å, and one Se atom has moved 1.2 Å off its site. At a charge of 0, it has 1 As at 2.36 Å and 1 Se at 2.41 Å, and one Se atom has moved 1.1 Å away from it.", "From its element at 0 K, whatever else that would form, it costs 0.07 eV less.", "The following capture's numbers are only for information, and aren't settled, since one of its two states is never stable. At a charge of −1 the defect can capture an electron from the conduction-band bottom, which frees 0.66 eV. The atoms then move, by 9.6 amu^½ Å in mass-weighted distance, and give 0.57 eV to phonons, so the emission peaks at 0.09 eV. Of that relaxation, 0.06 eV is the correction for the cell's size, mostly for the ions' polarisation beyond it. The motion and its forces are only those within the cell. By the forces that set off that motion, the phonons' mean energy is 14 meV, and so the Huang–Rhys factor is 40. That makes the band 0.21 eV wide at half its height in the cold, and 0.41 eV at 300 K. The two states' parabolas cross 0.00 eV up, which is the classical barrier to capture without light. Any error in HSE06's gap passes into these energies. This capture is at the level (−1/−2), 1.34 eV above the valence-band top and 0.66 eV below the conduction-band bottom. That isn't among the levels above, since the state at a charge of −1 misses being stable by 0.03 eV where it comes nearest. In that state the hole traps itself. It is shared by two Se, which close from 5.43 to 4.66 Å and hold 27% and 19% of its orbital.", "At a charge of −2 at least one starting structure didn't settle, or rearranged the whole cell, and is left out. No run was made at a positive charge, since the search stops where PBEsol shows no level of the defect's own for more holes, so such a state isn't ruled out.", "With the Fermi level at the valence-band top, the formation energy is 2.20 eV at a charge of −1. By these runs that charge is never stable.", "With the Fermi level less than 0.23 eV below the conduction-band bottom its energy is below zero, so it would form until it had pushed the Fermi level back.", "The remaining notes are on the crystal's structure and ground state.", "The crystal lies 7 meV per atom above another structure of this formula, a measured one (COD 2208447) in space group P2_1/c."], "on_the_method": {"known_error": "This sort of defect wasn't checked systematically, but donors' levels deeper than 0.1 eV were 0.4 eV from measured ones on average, and anion vacancies' 0.6 eV; formation energies were 0.5 eV off for Schottky and Frenkel pairs, nearly all in halides, and a like calculation of neutral oxygen vacancies was 0.8 eV off."}}, "run_times": {"this_property": ["Our DFT code, r²SCAN single point (32 atoms, 12 k-points): 24 s on 4 vCPUs (AMD EPYC).", "Our DFT code, r²SCAN single point (32 atoms, 40 k-points): 21 s on 16 vCPUs (AMD EPYC).", "Our DFT code, r²SCAN single point with band energies, 3 runs (32 atoms): from 23 s (12 k-points, bands at 18 k-points) to 31 s (12 k-points, bands at 39 k-points) on 16 vCPUs, summing to 80 s.", "Our DFT code, HSE06 single point with band energies (32 atoms, 6 k-points, bands at 2 k-points): 4.2 min on 32 vCPUs (Intel Xeon).", "Our DFT code, r²SCAN DFPT Γ-point phonons, permittivity and Born charges with their ground state (32 atoms, 18 k-points, further k-points of its own for the field's response): 8.1 min on 16 vCPUs (Intel Xeon).", "pydefect, finite-size charge corrections, 13 runs: 2 to 5 s each on 4 vCPUs (AMD EPYC), summing to 44 s.", "Its runs, timed or not, include those on the perfect crystal, and any on an element, but not those behind its hull of competing phases."]}}